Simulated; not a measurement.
{"material": "amorphous SiO₂/largely crystalline HfO₂ with an oxide layer of 50% Nb and 50% W", "family": "dipole layers between amorphous silica and largely crystalline hafnia", "design": {"dopant": "W", "codopant": "Nb", "share": 50}, "added_cations_1e14_per_cm2": {"Nb": 3.63, "W": 3.63}, "method": "Learned potentials made this structure. NEP89 quenched the two films, and PET-MAD relaxed them, and then, with every mass set to 25 u, melted the middle of the stack at 5000 K, held it at 3200 K for 4.5 ps, cooled it to 1400 K in 9 ps and then to 100 K, and relaxed it. r²SCAN at 500 eV (PAW, Γ point, dipole correction) then relaxed it for up to 12 steps, towards 0.12 eV/Å. Atoms tagged 0 stayed where the potentials put them, and those tagged 2 moved as one body. The undoped stacks' and crystalline oxides' values were calculated beforehand in the DFT code, with the same PAW files. A threshold shift is the vacuum step of a blank, which is the same stack with a layer of HfO₂, less this stack's.", "check_against_measurements": "This method missed its check: for six elements, differences between mean shifts were 0.32 V off, where 0.25 was allowed and predicting no change gives 0.44. That supports a large change's direction, and not its size. The other quantities are unchecked. No measured shift was compared for Nb. No measured shift was compared for W.", "limits": "There is no silicon channel, gate metal or fixed charge, and the layer was put at the interface by hand. The potentials have no explicit long-range electrostatics. PET-MAD's energies favour large dipoles more than r²SCAN's do, so it probably exaggerates differences between layers. The slab's free faces can set its gap. The melt's height is fixed by an assumed volume for each oxide, which the added thickness mostly repeats.", "note": "This is one small glass. Its step scatters from glass to glass by 0.6 to 1.2 V, depending on the layer, so only the mean of many is a prediction. A state's shares are as the DFT code divides it among the atoms, and another division would give other shares.", "zero_of_the_shifts": "The blank only adds HfO₂ to HfO₂, which should shift nothing, yet its vacuum step lies 0.26 ± 0.05 V from that of the stack with no layer, for an unknown cause. So the zero of these shifts is unsure by about that much, and those from the blank were mostly more negative than the measured ones. This layer's mean shift is negative from the blank and positive from the stack with no layer, so the calculation doesn't show which way it moves a threshold.", "threshold_shift_of_all_cells_V": {"mean": -0.251, "standard_error": 0.067, "cells": 125, "mean_from_the_stack_with_no_layer": 0.015}, "r2SCAN": {"vacuum_step_hafnia_less_silica_eV": 0.707, "slab_gap_eV": 3.207, "highest_filled_state_shares": {"O": 0.95, "Si": 0.0, "Hf": 0.05, "W": 0.0, "Nb": 0.0}, "lowest_empty_state_shares": {"O": 0.36, "Si": 0.0, "Hf": 0.06, "W": 0.5, "Nb": 0.07}, "threshold_shift_V": -2.314, "largest_force_left_eV_per_angstrom": 0.384, "dopants": {"Nb": {"effective_coordination_number": 4.35, "oxygen_bond_angstrom": 1.892, "share_of_its_oxygens_on_Si": 0.25, "share_of_its_oxygens_on_Hf": 0.38}, "W": {"effective_coordination_number": 4.62, "oxygen_bond_angstrom": 1.847, "share_of_its_oxygens_on_Si": 0.05, "share_of_its_oxygens_on_Hf": 0.7}}, "Si_O_Si_bridges": 45, "oxygens_on_one_Si": 6, "O_O_bonds": 0}, "structure_from_the_learned_potentials": {"cell_angstrom": [10.5, 10.5, 30.0], "elements": "O O O Si O Si O Si O O O Si Si O Si O Si O O Si O O O Si Si O O O Si Si O Si O Si O Si O Si O Si O O Si O Si O O O O Si O O O O O O O O O O Si O Si O Si O O O O O Si O Hf Hf O Hf O O O O O O Hf O Hf Hf O Hf O Hf O O O O O Hf Hf Hf O O Hf O Hf O O O O Hf Hf O O O Hf O O O Hf O O Hf O O O Hf O O O O O O Hf O Hf O O O Hf O O Hf O O Hf O W O O O Nb O O Nb O W Nb W O O O O O O O O O W O O O O Nb O O O", "tags": "111010011010001111101001000000111001010101100100101101010011110010001110222112122122121111221112111212121121212122121122212221212111212212121221111111111111111111111111111111", "positions_angstrom": [[2.706, 5.769, 9.913], [1.56, 1.165, 12.481], [4.474, 0.262, 9.73], [3.048, 6.274, 8.437], [6.102, 5.165, 11.561], [3.704, 4.766, 5.971], [3.866, 1.414, 7.482], [4.471, 0.395, 11.384], [0.436, 9.444, 12.042], [5.513, 8.206, 5.357], [6.478, 3.379, 16.782], [8.765, 9.824, 6.29], [5.03, 0.634, 8.299], [2.208, 0.648, 5.533], [2.026, 9.282, 11.484], [5.968, 10.366, 11.728], [5.57, 8.062, 8.486], [8.182, 8.961, 11.548], [8.383, 1.404, 9.832], [8.962, 6.721, 6.481], [3.855, 5.905, 12.355], [8.94, 5.704, 7.76], [10.147, 10.12, 5.445], [2.538, 6.155, 11.49], [7.987, 1.631, 8.276], [7.657, 6.452, 5.51], [0.04, 3.918, 8.918], [5.44, 9.821, 7.407], [5.764, 9.775, 5.8], [8.961, 4.293, 8.557], [3.423, 9.857, 12.053], [6.603, 8.933, 11.325], [0.63, 1.392, 9.196], [3.611, 1.467, 5.882], [2.461, 5.691, 5.368], [5.417, 6.248, 12.569], [8.666, 0.412, 7.479], [8.652, 1.899, 11.372], [1.766, 6.825, 7.615], [0.744, 10.282, 9.063], [6.324, 6.992, 7.554], [8.016, 4.518, 9.84], [2.535, 2.438, 12.226], [6.371, 1.542, 8.349], [6.106, 6.777, 5.949], [8.975, 0.813, 12.486], [8.414, 3.063, 7.627], [5.112, 5.533, 5.546], [1.989, 9.783, 9.95], [1.471, 6.856, 6.006], [6.386, 8.695, 9.662], [9.954, 9.452, 9.635], [4.819, 0.511, 5.205], [1.277, 5.403, 12.164], [8.879, 8.308, 6.886], [4.051, 1.873, 11.862], [3.632, 4.993, 7.592], [3.628, 3.132, 5.559], [2.22, 7.713, 11.553], [9.996, 2.823, 11.209], [9.719, 8.747, 11.089], [5.791, 7.726, 11.966], [1.202, 9.896, 5.952], [1.726, 8.403, 5.472], [7.515, 4.442, 11.395], [1.096, 9.805, 7.556], [4.09, 7.516, 8.635], [7.354, 10.024, 5.473], [7.425, 2.876, 11.785], [2.014, 3.077, 10.772], [0.597, 2.816, 10.018], [10.402, 6.494, 5.739], [4.124, 9.396, 24.361], [9.381, 9.391, 24.373], [5.271, 0.643, 24.795], [3.1, 9.425, 20.643], [1.906, 4.18, 21.241], [0.344, 2.391, 22.977], [4.255, 7.708, 20.976], [5.596, 5.895, 22.976], [5.267, 4.146, 24.79], [4.197, 4.302, 20.196], [4.12, 5.892, 24.36], [8.127, 2.391, 22.79], [0.091, 0.617, 13.672], [1.462, 0.643, 23.259], [7.079, 4.079, 21.294], [0.567, 7.607, 19.14], [10.034, 6.248, 17.79], [8.051, 5.732, 20.66], [0.347, 9.393, 22.978], [8.122, 5.894, 22.79], [1.647, 0.569, 21.111], [1.826, 9.419, 19.049], [3.842, 6.798, 18.755], [1.457, 7.642, 23.255], [0.392, 0.61, 19.438], [3.054, 2.532, 20.595], [7.012, 7.53, 21.154], [2.831, 0.648, 24.734], [8.546, 9.148, 20.672], [0.024, 7.637, 24.788], [2.96, 5.907, 20.579], [5.266, 7.643, 24.792], [1.294, 3.517, 16.805], [6.742, 1.036, 20.953], [8.085, 0.643, 24.752], [5.516, 4.06, 18.595], [4.121, 2.392, 24.363], [4.163, 0.681, 20.893], [2.87, 5.889, 22.772], [4.667, 2.152, 19.042], [1.458, 4.141, 23.256], [2.876, 9.404, 22.773], [10.269, 4.981, 14.539], [5.602, 9.396, 22.982], [8.376, 2.495, 20.633], [6.539, 5.797, 19.236], [2.827, 4.144, 24.729], [9.379, 2.388, 24.373], [0.342, 5.89, 22.973], [1.568, 5.634, 19.037], [8.081, 7.644, 24.746], [6.712, 4.144, 23.272], [0.024, 4.14, 24.791], [8.432, 1.43, 15.982], [2.874, 2.391, 22.772], [1.525, 2.468, 19.296], [2.828, 7.645, 24.724], [4.16, 4.705, 17.206], [5.654, 7.707, 19.45], [4.26, 7.285, 15.874], [9.376, 5.889, 24.372], [9.858, 9.31, 19.153], [8.081, 4.142, 24.746], [8.131, 9.401, 22.79], [0.242, 3.991, 18.524], [0.028, 0.64, 24.793], [1.644, 7.627, 20.971], [6.716, 0.644, 23.276], [9.346, 0.603, 20.878], [5.601, 2.393, 22.982], [6.711, 7.644, 23.273], [9.492, 4.294, 20.226], [7.995, 2.511, 17.252], [5.848, 6.238, 14.099], [9.464, 7.249, 20.437], [7.232, 3.08, 19.1], [1.231, 3.866, 15.012], [9.49, 2.071, 18.807], [2.102, 5.604, 15.52], [3.179, 6.238, 16.93], [6.919, 9.4, 19.607], [1.615, 9.659, 16.633], [9.652, 6.947, 16.055], [6.18, 7.444, 15.645], [8.512, 5.208, 12.402], [6.727, 0.93, 18.078], [2.513, 3.352, 13.558], [0.243, 2.272, 14.603], [10.059, 7.439, 14.026], [1.068, 9.819, 14.89], [6.23, 7.812, 17.415], [1.602, 7.788, 17.109], [3.242, 10.133, 16.558], [5.68, 0.558, 19.471], [7.852, 6.528, 15.745], [6.454, 8.924, 14.87], [4.58, 9.579, 19.081], [9.968, 7.173, 11.19], [10.118, 6.068, 12.838], [0.716, 0.517, 17.361], [9.169, 3.898, 17.146], [9.634, 8.626, 16.46]]}, "structure_after_r2SCAN": {"cell_angstrom": [10.5, 10.5, 30.0], "elements": "O O O Si O Si O Si O O O Si Si O Si O Si O O Si O O O Si Si O O O Si Si O Si O Si O Si O Si O Si O O Si O Si O O O O Si O O O O O O O O O O Si O Si O Si O O O O O Si O Hf Hf O Hf O O O O O O Hf O Hf Hf O Hf O Hf O O O O O Hf Hf Hf O O Hf O Hf O O O O Hf Hf O O O Hf O O O Hf O O Hf O O O Hf O O O O O O Hf O Hf O O O Hf O O Hf O O Hf O W O O O Nb O O Nb O W Nb W O O O O O O O O O W O O O O Nb O O O", "tags": "111010011010001111101001000000111001010101100100101101010011110010001110222112122122121111221112111212121121212122121122212221212111212212121221111111111111111111111111111111", "positions_angstrom": [[2.664, 5.864, 9.92], [1.694, 0.744, 12.337], [4.516, 0.051, 9.658], [3.048, 6.274, 8.437], [5.971, 5.056, 11.342], [3.704, 4.766, 5.971], [3.866, 1.414, 7.482], [4.569, 0.201, 11.314], [0.25, 9.412, 12.06], [5.513, 8.206, 5.357], [6.993, 2.883, 16.102], [8.765, 9.824, 6.29], [5.03, 0.634, 8.299], [2.208, 0.648, 5.533], [1.951, 9.557, 11.682], [6.092, 10.283, 11.65], [5.57, 8.058, 8.49], [8.234, 8.806, 11.511], [8.355, 1.353, 9.82], [8.962, 6.721, 6.481], [3.805, 6.043, 12.304], [8.94, 5.704, 7.76], [10.147, 10.12, 5.445], [2.467, 6.344, 11.481], [7.987, 1.631, 8.276], [7.657, 6.452, 5.51], [0.04, 3.918, 8.918], [5.44, 9.821, 7.407], [5.764, 9.775, 5.8], [8.961, 4.293, 8.557], [3.582, 9.672, 12.022], [6.681, 8.834, 11.256], [0.465, 1.373, 9.053], [3.611, 1.467, 5.882], [2.461, 5.691, 5.368], [5.387, 6.166, 12.374], [8.666, 0.412, 7.479], [8.61, 1.853, 11.354], [1.766, 6.825, 7.615], [0.722, 10.268, 9.066], [6.324, 6.992, 7.554], [7.968, 4.471, 9.79], [2.59, 2.118, 12.018], [6.371, 1.542, 8.349], [6.106, 6.777, 5.949], [8.902, 0.77, 12.465], [8.414, 3.063, 7.627], [5.112, 5.533, 5.546], [1.928, 9.965, 10.075], [1.471, 6.856, 6.006], [6.488, 8.662, 9.591], [9.959, 9.371, 9.564], [4.819, 0.511, 5.205], [1.311, 5.385, 12.093], [8.879, 8.308, 6.886], [4.127, 1.706, 11.628], [3.632, 4.993, 7.592], [3.628, 3.132, 5.559], [2.053, 7.874, 11.602], [9.958, 2.772, 11.17], [9.749, 8.642, 11.008], [5.815, 7.623, 11.798], [1.202, 9.896, 5.952], [1.726, 8.403, 5.472], [7.406, 4.356, 11.312], [1.096, 9.805, 7.556], [4.09, 7.516, 8.635], [7.354, 10.024, 5.473], [7.352, 2.804, 11.729], [1.985, 2.835, 10.657], [0.534, 2.735, 9.956], [10.402, 6.494, 5.739], [4.573, 9.109, 23.784], [9.83, 9.104, 23.796], [5.72, 0.356, 24.218], [3.535, 9.151, 20.067], [2.376, 3.902, 20.652], [0.794, 2.104, 22.4], [4.704, 7.448, 20.462], [6.045, 5.608, 22.399], [5.716, 3.859, 24.214], [4.641, 4.022, 19.533], [4.569, 5.606, 23.784], [8.576, 2.104, 22.213], [-0.136, 0.484, 13.784], [1.911, 0.356, 22.682], [7.497, 3.791, 20.69], [0.976, 7.299, 18.604], [10.338, 5.83, 17.44], [8.497, 5.442, 20.089], [0.797, 9.106, 22.401], [8.571, 5.608, 22.213], [2.108, 0.272, 20.542], [2.27, 9.167, 18.45], [4.231, 6.566, 18.259], [1.906, 7.355, 22.678], [0.822, 0.327, 18.916], [3.509, 2.265, 20.016], [7.471, 7.226, 20.59], [3.28, 0.361, 24.157], [8.999, 8.856, 20.146], [0.473, 7.35, 24.212], [3.409, 5.63, 20.019], [5.716, 7.356, 24.215], [1.747, 3.252, 16.317], [7.147, 0.834, 20.354], [8.534, 0.356, 24.175], [5.994, 3.794, 17.986], [4.57, 2.106, 23.786], [4.618, 0.42, 20.304], [3.319, 5.603, 22.195], [5.136, 1.868, 18.395], [1.907, 3.854, 22.679], [3.325, 9.117, 22.196], [10.511, 5.053, 14.374], [6.051, 9.109, 22.405], [8.79, 2.208, 20.06], [6.98, 5.541, 18.651], [3.276, 3.857, 24.152], [9.828, 2.102, 23.796], [0.791, 5.603, 22.396], [2.035, 5.34, 18.439], [8.531, 7.357, 24.17], [7.161, 3.857, 22.695], [0.473, 3.853, 24.214], [9.086, 0.957, 15.369], [3.323, 2.104, 22.196], [1.949, 2.194, 18.769], [3.277, 7.358, 24.147], [4.872, 4.683, 16.541], [6.092, 7.439, 18.959], [4.524, 7.288, 15.44], [9.825, 5.602, 23.795], [10.318, 9.025, 18.653], [8.53, 3.855, 24.169], [8.58, 9.114, 22.214], [0.66, 3.711, 18.02], [0.477, 0.353, 24.216], [2.099, 7.348, 20.378], [7.165, 0.357, 22.699], [9.765, 0.323, 20.347], [6.05, 2.106, 22.406], [7.16, 7.357, 22.696], [9.934, 3.977, 19.7], [8.469, 2.091, 16.662], [5.999, 5.976, 13.833], [9.913, 6.962, 19.929], [7.73, 2.858, 18.434], [1.468, 3.766, 14.6], [9.901, 1.751, 18.262], [2.534, 5.365, 15.056], [3.59, 6.044, 16.434], [7.328, 9.149, 19.153], [2.021, 9.412, 16.179], [9.762, 6.55, 15.748], [6.454, 7.247, 15.24], [8.416, 5.124, 12.304], [7.258, 0.605, 17.529], [2.712, 3.108, 13.269], [0.374, 2.31, 14.053], [9.786, 7.37, 13.715], [1.247, 9.596, 14.531], [6.54, 7.739, 16.964], [1.939, 7.524, 16.605], [3.626, 9.9, 15.926], [6.112, 0.288, 18.899], [7.955, 6.104, 15.536], [6.963, 8.608, 14.351], [5.012, 9.32, 18.516], [9.995, 7.047, 10.946], [10.053, 6.0, 12.6], [1.154, 0.326, 16.867], [9.613, 3.484, 16.542], [9.826, 8.217, 16.204]]}, "run_times": ["melt and quench of 2 cells with the learned potential PET-MAD, 64 runs (174 atoms): 2,181 to 5,642 s each on 4 vCPUs (AMD EPYC, Intel Xeon).", "r²SCAN relaxation, 128 runs (174 atoms): 111 to 949 s each on 16 vCPUs (AMD EPYC, Intel Xeon).", "HSE06 single point, 4 runs (174 atoms): 442 to 530 s each on 16 vCPUs (AMD EPYC)."]}